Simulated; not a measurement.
{"formula": "ZrCuGe2", "space_group": "P4/nmm", "property": "electric field gradients and quadrupole couplings", "method": {"name": "r²SCAN", "program": "dft", "known_error": "In our tests on 74 crystals, 83 quadrupole couplings of various elements lay typically 10% from the measured ones, and within 25% four times in five, though small ones can be far off."}, "notes": ["The gradients are for atoms at rest. Vzz is the tensor's principal value of largest size. A coupling is the size of eQVzz/h, for the isotope's tabulated quadrupole moment Q (Stone, IAEA, INDC(NDS)-0833, 2021). A site's number counts its element's sites in the structure's order."], "caution": "Some of these results are doubtful; see the notes after them.", "values": {"sites": {"Zr": {"Vzz_1e21_V_per_m2": -0.12, "asymmetry": 0.0, "isotope": "91Zr", "quadrupole_coupling_size_MHz": 0.494, "highest_NQR_line_MHz": 0.148}, "Cu": {"Vzz_1e21_V_per_m2": 0.98, "asymmetry": 0.0, "Vzz_axis": "along c", "isotope": "63Cu", "quadrupole_coupling_size_MHz": 5.2, "highest_NQR_line_MHz": 2.6}, "Ge1": {"Vzz_1e21_V_per_m2": -14.0, "asymmetry": 0.0, "isotope": "73Ge", "quadrupole_coupling_size_MHz": 66.3, "highest_NQR_line_MHz": 11.1}, "Ge2": {"Vzz_1e21_V_per_m2": 9.53, "asymmetry": 0.0, "isotope": "73Ge", "quadrupole_coupling_size_MHz": 45.2, "highest_NQR_line_MHz": 7.53}}}, "structure": {"origin_choice": 2, "cell": {"a": 3.787, "c": 9.201}, "sites": [["Zr", "2c", 0.25, 0.25, 0.2624], ["Cu", "2a", 0.75, 0.25, 0], ["Ge", "2b", 0.75, 0.25, 0.5], ["Ge", "2c", 0.25, 0.25, 0.8293]], "relaxed_in": "r²SCAN", "starting_structure": "a calculated one from the Materials Project"}, "ground_state": {"method": "r²SCAN", "program": "dft", "energy_above_hull_meV_per_atom": 0, "magnetic_order": "none"}, "notes_on_the_results": {"notes": ["By Löwdin's projections, Cu's d orbitals hold 9.70 electrons, and dxy + dx²−y² − (dxz + dyz)/2 − dz² is +0.03, with z along the axis of Vzz. These counts move charge from anions to cations, so they compare only between sites with like neighbours, and to about 0.03 electron. A positive imbalance makes Vzz more positive, but uneven p orbitals, which aren't counted, often outweigh it.", "At Zr, Ge1 and Ge2, a coarser mesh of k-points may change the gradient by up to a quarter, or by 0.04 × 10²¹ V/m² where it is small."]}, "run_times": {"this_property": ["r²SCAN single point with electric field gradients (8 atoms, 2,904 k-points): 8 s on 16 vCPUs (AMD EPYC).", "r²SCAN single point with electric field gradients (8 atoms, 1,440 k-points): 24 s on 4 vCPUs (AMD EPYC).", "r²SCAN single point (8 atoms, 648 k-points): 18 s on 4 vCPUs (AMD EPYC).", "Together these used 4.9 vCPU-minutes."]}}